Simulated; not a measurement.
{"series": "Exchange of OiPr in InMe2(OiPr) with a co-reactant, in the gas", "what_changes": "the co-reactant", "about": "These values are gathered from the members' own records, and the series may have further members that aren't given here. A pair of members is compared in the methods that have both. The methods disagree on it if two put it in opposite orders, each by more than any stated margin, and it's otherwise too close to tell if one is within that margin. Signs are counted likewise. A percentage is null where the mean size is within the margin. Agreement between methods doesn't show that they're right.", "quantities": [{"quantity": "the reaction's enthalpy at 298 K, in kJ/mol", "methods_and_checks": ["Single points, in Gaussian bases, on PBE0-D3(BJ) structures, with shared vibrational and spin–orbit terms. CCSD(T) is in a triple-zeta basis, with MP2's correction to quadruple zeta. A member may never have been made. The check that follows covers only the members that are marked as within it. On 30 measured exchange enthalpies (nearly all the mean, per ligand, of replacing all of a centre's halides, methyls or hydrides with HF or water), ωB97M-V is off by a mean of 5 kJ/mol (11%), and passes the marks that were set beforehand."], "members": [{"member": "HF, which leaves F on the centre and gives H–OiPr", "ωB97M-V": -45.1, "PBE0-D3(BJ)": -43.9, "r²SCAN-D4": -47.1, "ωB97M(2)": -41.1, "CCSD(T)": -35.0}, {"member": "NH3, which leaves NH2 on the centre and gives H–OiPr", "ωB97M-V": 25.3, "PBE0-D3(BJ)": 25.2, "r²SCAN-D4": 31.2, "ωB97M(2)": 28.0, "CCSD(T)": 28.1}, {"member": "H2O, which leaves OH on the centre and gives H–OiPr", "ωB97M-V": 1.6, "PBE0-D3(BJ)": 2.0, "r²SCAN-D4": 1.9, "ωB97M(2)": 2.9, "CCSD(T)": 5.6}], "agreement": {"margin": 4.0, "all methods": {"on_each_member's_sign": {"agree": 2, "disagree": 0, "too_close_to_tell": 1}, "on_each_pair's_order": {"agree": 3, "disagree": 0}}, "PBE0-D3(BJ) against ωB97M-V": {"on_each_member's_sign": {"agree": 2, "disagree": 0, "too_close_to_tell": 1}, "on_each_pair's_order": {"agree": 3, "disagree": 0}, "mean_difference": 0.5, "mean_absolute_difference_as_percent_of_the_mean_size": 2.4, "mean_absolute_difference_in_changes_between_members_as_percent_of_their_mean_size": 1.8}, "r²SCAN-D4 against ωB97M-V": {"on_each_member's_sign": {"agree": 2, "disagree": 0, "too_close_to_tell": 1}, "on_each_pair's_order": {"agree": 3, "disagree": 0}, "mean_difference": 1.4, "mean_absolute_difference_as_percent_of_the_mean_size": 11.4, "mean_absolute_difference_in_changes_between_members_as_percent_of_their_mean_size": 11.2}, "ωB97M(2) against ωB97M-V": {"on_each_member's_sign": {"agree": 2, "disagree": 0, "too_close_to_tell": 1}, "on_each_pair's_order": {"agree": 3, "disagree": 0}, "mean_difference": 2.67, "mean_absolute_difference_as_percent_of_the_mean_size": 11.1, "mean_absolute_difference_in_changes_between_members_as_percent_of_their_mean_size": 3.8}, "CCSD(T) against ωB97M-V": {"on_each_member's_sign": {"agree": 2, "disagree": 0, "too_close_to_tell": 1}, "on_each_pair's_order": {"agree": 3, "disagree": 0}, "mean_difference": 5.63, "mean_absolute_difference_as_percent_of_the_mean_size": 23.5, "mean_absolute_difference_in_changes_between_members_as_percent_of_their_mean_size": 10.4}}}, {"quantity": "the saddle point's enthalpy over the separate reactants at 298 K, in kJ/mol", "methods_and_checks": ["Single points, in Gaussian bases, on PBE0-D3(BJ) structures, with shared vibrational and spin–orbit terms. CCSD(T) is in a triple-zeta basis, with MP2's correction to quadruple zeta. A member may never have been made. The check that follows covers only the members that are marked as within it. A check on 9 measured activation energies (of β-hydride elimination from alkyls of B, Al and Ga, and of the decay of SiH4, Si2H6 and GeH4) missed its marks, as only 5 gave a saddle in PBE0. With ωB97M-V added for such saddles, 9 of the same cases give one, and ωB97M-V is off by a mean of 10 kJ/mol (6.3%), and most on Si2H6, whose saddle lies under its products. Its changes between like molecules are 83% off, and too few are clear for a verdict. Any complex of the two reactants isn't calculated here. Where a Lewis acid meets a base such as NH3 or H2O, the barrier from their complex can be higher by 100 kJ/mol or more."], "members": [{"member": "NH3, which leaves NH2 on the centre and gives H–OiPr", "note": "The saddle lies below the separate reactants, which first bind to each other. In enthalpy the saddle lies below the separate products, so parting those takes more than this barrier.", "ωB97M-V": -32.2, "PBE0-D3(BJ)": -38.9, "r²SCAN-D4": -41.3, "ωB97M(2)": -30.7, "CCSD(T)": -31.6}, {"member": "H2O, which leaves OH on the centre and gives H–OiPr", "note": "The saddle lies below the separate reactants, which first bind to each other. In enthalpy the saddle lies below the separate products, so parting those takes more than this barrier.", "ωB97M-V": -57.5, "PBE0-D3(BJ)": -60.9, "r²SCAN-D4": -68.8, "ωB97M(2)": -55.6, "CCSD(T)": -55.1}], "agreement": {"margin": 4.0, "all methods": {"on_each_member's_sign": {"agree": 2, "disagree": 0}, "on_each_pair's_order": {"agree": 1, "disagree": 0}}, "PBE0-D3(BJ) against ωB97M-V": {"on_each_member's_sign": {"agree": 2, "disagree": 0}, "on_each_pair's_order": {"agree": 1, "disagree": 0}, "mean_difference": -5.05, "mean_absolute_difference_as_percent_of_the_mean_size": 11.3, "mean_absolute_difference_in_changes_between_members_as_percent_of_their_mean_size": 13.0}, "r²SCAN-D4 against ωB97M-V": {"on_each_member's_sign": {"agree": 2, "disagree": 0}, "on_each_pair's_order": {"agree": 1, "disagree": 0}, "mean_difference": -10.2, "mean_absolute_difference_as_percent_of_the_mean_size": 22.7, "mean_absolute_difference_in_changes_between_members_as_percent_of_their_mean_size": 8.7}, "ωB97M(2) against ωB97M-V": {"on_each_member's_sign": {"agree": 2, "disagree": 0}, "on_each_pair's_order": {"agree": 1, "disagree": 0}, "mean_difference": 1.7, "mean_absolute_difference_as_percent_of_the_mean_size": 3.8, "mean_absolute_difference_in_changes_between_members_as_percent_of_their_mean_size": 1.6}, "CCSD(T) against ωB97M-V": {"on_each_member's_sign": {"agree": 2, "disagree": 0}, "on_each_pair's_order": {"agree": 1, "disagree": 0}, "mean_difference": 1.5, "mean_absolute_difference_as_percent_of_the_mean_size": 3.3, "mean_absolute_difference_in_changes_between_members_as_percent_of_their_mean_size": 7.1}}}]}